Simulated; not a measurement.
{"material": "amorphous SiO₂/largely crystalline HfO₂ with an oxide layer of 75% Mo and 25% Sc", "family": "dipole layers between amorphous silica and largely crystalline hafnia", "design": {"dopant": "Sc", "codopant": "Mo", "share": 75}, "added_cations_1e14_per_cm2": {"Mo": 5.44, "Sc": 1.81}, "method": "Learned potentials made this structure. NEP89 quenched the two films, and PET-MAD relaxed them, and then, with every mass set to 25 u, melted the middle of the stack at 5000 K, held it at 3200 K for 4.5 ps, cooled it to 1400 K in 9 ps and then to 100 K, and relaxed it. r²SCAN at 500 eV (PAW, Γ point, dipole correction) then relaxed it for up to 12 steps, towards 0.12 eV/Å. Atoms tagged 0 stayed where the potentials put them, and those tagged 2 moved as one body. The undoped stacks' and crystalline oxides' values were calculated beforehand in the DFT code, with the same PAW files. A threshold shift is the vacuum step of a blank, which is the same stack with a layer of HfO₂, less this stack's.", "check_against_measurements": "This method missed its check: for six elements, differences between mean shifts were 0.32 V off, where 0.25 was allowed and predicting no change gives 0.44. That supports a large change's direction, and not its size. The other quantities are unchecked. No measured shift was compared for Mo. Measured with Sc alone, in other stacks: −0.05 V for a whole film of its oxide, with fixed charge taken out (Adachi et al., ECS Transactions 11(4), 157, 2007).", "limits": "There is no silicon channel, gate metal or fixed charge, and the layer was put at the interface by hand. The potentials have no explicit long-range electrostatics. PET-MAD's energies favour large dipoles more than r²SCAN's do, so it probably exaggerates differences between layers. The slab's free faces can set its gap. The melt's height is fixed by an assumed volume for each oxide, which the added thickness mostly repeats.", "note": "This is one small glass. Its step scatters from glass to glass by 0.6 to 1.2 V, depending on the layer, so only the mean of many is a prediction. A state's shares are as the DFT code divides it among the atoms, and another division would give other shares.", "zero_of_the_shifts": "The blank only adds HfO₂ to HfO₂, which should shift nothing, yet its vacuum step lies 0.26 ± 0.05 V from that of the stack with no layer, for an unknown cause. So the zero of these shifts is unsure by about that much, and those from the blank were mostly more negative than the measured ones. This layer's mean shift is negative from the blank and positive from the stack with no layer, so the calculation doesn't show which way it moves a threshold.", "threshold_shift_of_all_cells_V": {"mean": -0.142, "standard_error": 0.07, "cells": 127, "mean_from_the_stack_with_no_layer": 0.121}, "r2SCAN": {"vacuum_step_hafnia_less_silica_eV": -1.029, "slab_gap_eV": 2.061, "highest_filled_state_shares": {"O": 0.96, "Si": 0.0, "Hf": 0.04, "Sc": 0.0, "Mo": 0.0}, "lowest_empty_state_shares": {"O": 0.39, "Si": 0.02, "Hf": 0.0, "Sc": 0.0, "Mo": 0.59}, "threshold_shift_V": -0.8, "largest_force_left_eV_per_angstrom": 0.119, "dopants": {"Mo": {"effective_coordination_number": 4.08, "oxygen_bond_angstrom": 1.798, "share_of_its_oxygens_on_Si": 0.2, "share_of_its_oxygens_on_Hf": 0.44}, "Sc": {"effective_coordination_number": 4.04, "oxygen_bond_angstrom": 2.033, "share_of_its_oxygens_on_Si": 0.38, "share_of_its_oxygens_on_Hf": 0.38}}, "Si_O_Si_bridges": 44, "oxygens_on_one_Si": 8, "O_O_bonds": 0}, "structure_from_the_learned_potentials": {"cell_angstrom": [10.5, 10.5, 30.0], "elements": "O O Si O O Si O O O O Si Si O Si O O Si Si Si O Si O O O Si Si O O O O Si Si O O O O Si O O O O O Si O Si Si O Si O O O O Si O O O O O O O O Si O Si Si Si O O Si O O O O O Hf O O O O O O Hf Hf Hf Hf O Hf Hf O O O O O O O Hf O Hf O O O O O O Hf O Hf Hf O O Hf O Hf O O O O O Hf Hf Hf O O Hf O O O Hf O O O Hf Hf O O Hf O O O O Hf Hf O O O O Sc O Mo O O Mo Mo O O O Mo O O O O O Mo O O Mo O O Sc O O O O", "tags": "10011100110111100111001010010100011010000001010000110001011001111111010121122121211112211111222221211221122211222122111111112222111221221211222211111111111111111111111111111", "positions_angstrom": [[9.137, 3.103, 12.034], [4.109, 6.675, 7.295], [1.584, 4.051, 7.818], [9.034, 8.754, 11.955], [7.299, 4.845, 10.988], [2.023, 6.05, 10.238], [2.352, 7.379, 5.542], [8.678, 5.124, 7.435], [4.377, 1.432, 10.057], [8.659, 3.279, 9.485], [1.629, 8.667, 6.262], [7.937, 3.34, 10.951], [0.003, 6.919, 13.056], [1.248, 8.876, 9.383], [5.692, 6.855, 10.919], [1.655, 8.47, 7.888], [7.398, 9.168, 8.351], [1.364, 6.093, 13.204], [9.146, 9.782, 10.717], [3.764, 8.359, 12.019], [3.836, 0.393, 6.12], [2.869, 3.189, 7.35], [4.867, 2.165, 17.231], [0.127, 3.354, 7.654], [4.949, 2.527, 11.117], [7.943, 5.652, 6.071], [7.91, 9.407, 5.251], [10.298, 9.489, 9.626], [6.96, 10.434, 7.431], [1.893, 5.554, 11.781], [5.672, 6.67, 7.715], [6.789, 10.482, 5.81], [5.194, 10.15, 5.57], [2.292, 10.123, 9.705], [3.471, 6.741, 9.915], [5.534, 3.272, 6.476], [9.442, 8.098, 13.38], [0.074, 8.82, 5.774], [6.182, 8.06, 8.41], [6.534, 6.389, 6.383], [7.602, 4.289, 5.199], [2.514, 9.981, 5.868], [3.943, 3.288, 6.121], [4.624, 9.276, 9.819], [9.007, 8.393, 5.977], [4.434, 7.856, 10.619], [3.984, 0.674, 7.725], [2.973, 6.073, 6.289], [8.116, 2.613, 7.102], [3.692, 1.853, 5.366], [9.684, 1.251, 13.894], [1.73, 4.699, 9.362], [9.042, 3.619, 7.95], [3.614, 4.779, 5.466], [7.008, 1.477, 5.166], [4.798, 4.125, 10.718], [8.846, 6.849, 5.424], [1.204, 1.922, 12.375], [1.124, 7.425, 10.146], [8.65, 8.45, 7.575], [5.913, 5.393, 8.683], [3.814, 0.12, 9.292], [9.493, 0.744, 11.282], [10.032, 1.767, 12.431], [2.624, 1.623, 13.15], [5.884, 5.318, 10.336], [8.082, 7.293, 13.92], [6.604, 2.363, 11.214], [7.038, 2.917, 5.936], [7.777, 9.669, 9.837], [1.665, 5.462, 7.04], [2.648, 2.092, 14.683], [0.445, 6.044, 24.828], [10.025, 9.11, 14.463], [2.744, 4.507, 20.673], [8.085, 7.785, 22.819], [5.365, 0.79, 23.014], [9.129, 0.185, 18.979], [8.13, 2.534, 24.774], [1.28, 1.56, 19.815], [0.44, 2.544, 24.833], [5.43, 9.666, 19.39], [2.868, 7.786, 20.594], [0.079, 5.909, 19.535], [5.433, 5.913, 18.867], [0.438, 9.547, 24.834], [6.838, 4.285, 24.401], [8.069, 7.894, 20.669], [1.712, 9.486, 20.051], [1.317, 4.368, 19.38], [4.028, 6.077, 21.111], [7.188, 8.553, 18.732], [8.085, 4.283, 22.816], [8.13, 9.53, 24.779], [5.364, 4.29, 23.011], [1.587, 7.795, 24.405], [0.115, 0.792, 23.017], [2.741, 0.699, 20.765], [2.835, 7.801, 22.818], [3.746, 2.594, 21.088], [9.232, 9.542, 21.248], [8.085, 0.782, 22.821], [5.364, 7.793, 23.013], [9.094, 2.513, 21.152], [5.236, 2.514, 19.507], [0.113, 7.795, 23.018], [4.249, 2.54, 23.3], [6.836, 7.785, 24.404], [6.636, 3.988, 18.898], [6.808, 6.182, 20.318], [1.585, 0.795, 24.408], [8.134, 6.029, 24.774], [9.501, 2.539, 23.302], [6.54, 2.604, 21.026], [5.688, 2.538, 24.828], [2.881, 9.546, 24.778], [5.636, 6.226, 14.642], [9.089, 4.453, 19.112], [7.875, 4.176, 20.716], [0.563, 0.076, 18.751], [8.047, 4.203, 17.383], [8.146, 10.297, 16.533], [4.177, 4.349, 19.191], [8.034, 0.759, 20.675], [2.836, 4.293, 22.815], [2.886, 6.045, 24.769], [2.883, 2.548, 24.777], [9.503, 6.039, 23.302], [1.225, 0.792, 16.957], [9.416, 7.622, 19.092], [2.08, 3.798, 16.773], [9.499, 9.542, 23.305], [6.834, 0.785, 24.405], [6.72, 9.548, 20.931], [5.692, 6.038, 24.825], [4.253, 6.042, 23.296], [4.496, 7.81, 19.198], [0.115, 4.29, 23.017], [9.268, 6.005, 21.171], [4.02, 9.5, 21.172], [1.59, 4.292, 24.403], [4.248, 9.542, 23.304], [5.688, 9.538, 24.832], [2.836, 0.799, 22.822], [3.962, 2.205, 12.402], [4.086, 6.297, 17.082], [10.034, 0.286, 15.504], [6.729, 5.815, 17.172], [8.639, 8.85, 17.569], [2.531, 7.056, 13.843], [4.965, 8.903, 14.285], [0.622, 4.292, 15.907], [6.269, 1.04, 16.651], [2.868, 8.706, 15.859], [1.485, 6.312, 20.961], [1.009, 4.773, 14.134], [3.385, 8.759, 13.793], [7.928, 4.718, 15.192], [7.619, 2.344, 16.914], [4.044, 0.754, 19.253], [10.232, 2.829, 15.844], [8.273, 7.59, 16.41], [7.203, 6.314, 15.236], [2.714, 10.424, 13.365], [5.52, 9.999, 17.248], [2.634, 7.256, 16.945], [10.406, 9.113, 17.269], [6.598, 0.949, 19.114], [2.836, 1.932, 16.58], [1.874, 7.276, 18.611], [6.009, 1.012, 14.993], [9.96, 5.204, 16.953], [1.478, 6.331, 16.094]]}, "structure_after_r2SCAN": {"cell_angstrom": [10.5, 10.5, 30.0], "elements": "O O Si O O Si O O O O Si Si O Si O O Si Si Si O Si O O O Si Si O O O O Si Si O O O O Si O O O O O Si O Si Si O Si O O O O Si O O O O O O O O Si O Si Si Si O O Si O O O O O Hf O O O O O O Hf Hf Hf Hf O Hf Hf O O O O O O O Hf O Hf O O O O O O Hf O Hf Hf O O Hf O Hf O O O O O Hf Hf Hf O O Hf O O O Hf O O O Hf Hf O O Hf O O O O Hf Hf O O O O Sc O Mo O O Mo Mo O O O Mo O O O O O Mo O O Mo O O Sc O O O O", "tags": "10011100110111100111001010010100011010000001010000110001011001111111010121122121211112211111222221211221122211222122111111112222111221221211222211111111111111111111111111111", "positions_angstrom": [[9.135, 3.239, 11.995], [4.109, 6.675, 7.295], [1.584, 4.051, 7.818], [9.135, 8.884, 11.819], [7.292, 4.909, 10.973], [1.998, 6.108, 10.224], [2.352, 7.379, 5.542], [8.678, 5.124, 7.435], [4.385, 1.464, 10.069], [8.64, 3.305, 9.475], [1.629, 8.667, 6.262], [7.918, 3.408, 10.934], [-0.099, 6.97, 12.986], [1.253, 8.93, 9.362], [5.683, 6.888, 10.894], [1.655, 8.47, 7.888], [7.398, 9.168, 8.351], [1.288, 6.199, 13.164], [9.187, 9.928, 10.614], [3.822, 8.435, 12.005], [3.836, 0.393, 6.12], [2.869, 3.189, 7.35], [4.546, 2.712, 16.98], [0.127, 3.354, 7.654], [4.938, 2.585, 11.117], [7.943, 5.652, 6.071], [7.91, 9.407, 5.251], [10.327, 9.617, 9.521], [6.96, 10.434, 7.431], [1.866, 5.632, 11.771], [5.672, 6.67, 7.715], [6.789, 10.482, 5.81], [5.194, 10.15, 5.57], [2.321, 10.144, 9.705], [3.447, 6.804, 9.907], [5.534, 3.272, 6.476], [9.382, 8.196, 13.249], [0.074, 8.82, 5.774], [6.182, 8.06, 8.41], [6.534, 6.389, 6.383], [7.602, 4.289, 5.199], [2.514, 9.981, 5.868], [3.943, 3.288, 6.121], [4.656, 9.314, 9.8], [9.007, 8.393, 5.977], [4.44, 7.899, 10.6], [3.984, 0.674, 7.725], [2.973, 6.073, 6.289], [8.116, 2.613, 7.102], [3.692, 1.853, 5.366], [9.762, 1.423, 13.79], [1.72, 4.741, 9.356], [9.042, 3.619, 7.95], [3.614, 4.779, 5.466], [7.008, 1.477, 5.166], [4.783, 4.175, 10.706], [8.846, 6.849, 5.424], [1.217, 2.122, 12.237], [1.1, 7.492, 10.144], [8.65, 8.45, 7.575], [5.913, 5.393, 8.683], [3.836, 0.152, 9.295], [9.52, 0.896, 11.174], [10.067, 1.925, 12.321], [2.568, 1.752, 13.097], [5.874, 5.353, 10.329], [7.943, 7.47, 13.639], [6.594, 2.427, 11.213], [7.038, 2.917, 5.936], [7.79, 9.746, 9.798], [1.665, 5.462, 7.04], [2.506, 2.112, 14.656], [-0.055, 6.574, 24.552], [9.911, 9.196, 14.361], [2.295, 5.04, 20.413], [7.585, 8.315, 22.544], [4.865, 1.32, 22.739], [8.488, 0.545, 18.669], [7.63, 3.063, 24.498], [0.639, 1.928, 19.604], [-0.06, 3.074, 24.557], [4.918, 10.161, 19.092], [2.417, 8.272, 20.344], [-0.389, 6.384, 19.257], [5.082, 6.398, 18.522], [-0.062, 10.077, 24.559], [6.338, 4.815, 24.125], [7.594, 8.38, 20.396], [1.216, 9.916, 19.883], [0.852, 4.829, 19.161], [3.56, 6.614, 20.895], [6.629, 8.922, 18.437], [7.586, 4.812, 22.54], [7.63, 10.06, 24.504], [4.865, 4.82, 22.735], [1.087, 8.325, 24.13], [-0.385, 1.322, 22.741], [2.22, 1.22, 20.464], [2.335, 8.331, 22.543], [3.231, 3.088, 20.771], [8.782, 10.076, 20.952], [7.585, 1.312, 22.545], [4.865, 8.323, 22.737], [8.58, 3.006, 20.874], [4.753, 3.051, 19.207], [-0.387, 8.324, 22.743], [3.75, 3.07, 23.024], [6.336, 8.315, 24.128], [6.2, 4.476, 18.613], [6.338, 6.676, 20.066], [1.085, 1.325, 24.133], [7.635, 6.559, 24.498], [9.001, 3.069, 23.027], [6.011, 3.138, 20.762], [5.189, 3.068, 24.552], [2.381, 10.076, 24.503], [5.434, 6.451, 14.25], [8.643, 4.92, 18.924], [7.373, 4.679, 20.468], [-0.04, 0.369, 18.634], [7.746, 4.614, 17.155], [7.743, 10.749, 16.172], [3.755, 4.923, 18.946], [7.514, 1.254, 20.413], [2.336, 4.823, 22.539], [2.386, 6.575, 24.494], [2.383, 3.078, 24.501], [9.003, 6.569, 23.026], [0.806, 1.022, 16.884], [8.909, 8.099, 18.835], [1.721, 3.917, 16.733], [8.999, 10.072, 23.03], [6.334, 1.315, 24.13], [6.242, 10.021, 20.616], [5.192, 6.568, 24.549], [3.753, 6.572, 23.021], [3.995, 8.301, 18.89], [-0.385, 4.82, 22.741], [8.795, 6.528, 20.907], [3.559, 10.07, 20.851], [1.09, 4.822, 24.128], [3.748, 10.072, 23.028], [5.188, 10.068, 24.556], [2.336, 1.329, 22.546], [3.935, 2.312, 12.393], [3.789, 6.751, 16.793], [9.876, 0.39, 15.371], [6.432, 6.207, 16.882], [8.061, 9.343, 17.293], [2.407, 7.24, 13.776], [4.779, 9.109, 14.383], [0.347, 4.585, 15.866], [5.9, 1.556, 16.393], [2.464, 9.091, 15.652], [1.021, 6.814, 20.68], [0.963, 4.898, 14.116], [3.272, 8.928, 13.696], [7.729, 5.052, 15.023], [7.275, 2.743, 16.802], [3.422, 1.287, 18.821], [9.787, 3.254, 15.759], [7.675, 8.125, 16.071], [6.947, 6.631, 14.955], [2.613, 10.553, 13.165], [5.059, 10.535, 16.966], [2.287, 7.65, 16.742], [9.863, 9.472, 17.06], [6.046, 1.438, 18.908], [2.531, 2.036, 16.589], [1.433, 7.734, 18.351], [5.688, 1.57, 14.732], [9.699, 5.623, 16.869], [1.19, 6.633, 15.922]]}, "run_times": ["melt and quench of 2 cells with the learned potential PET-MAD, 64 runs (173 atoms): 3,276 to 6,754 s each on 4 vCPUs (AMD EPYC).", "r²SCAN relaxation, 128 runs (173 atoms): 110 to 1,056 s each on 16 vCPUs (AMD EPYC, Intel Xeon).", "HSE06 single point, 4 runs (173 atoms): 512 to 878 s each on 16 vCPUs (AMD EPYC, Intel Xeon)."]}